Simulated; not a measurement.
{"formula": "SrSnO3", "space_group": "Pnma", "property": "point defect", "of": {"defect": "interstitial Sn"}, "method": {"name": "r²SCAN supercell at one k-point, searched from several starting structures in PBEsol, relaxed in VASP, given its energies by single points in our DFT code, corrected for its size, and set against HSE06's band edges", "program": "VASP 6.6.1 for the supercells' structures, with our DFT code for their energies, our DFT code for the band edges and the permittivity, and pydefect 0.10.1 for the correction", "known_error": "This sort of defect wasn't checked systematically, but donors' levels deeper than 0.1 eV were 0.4 eV from measured ones on average, and anion vacancies' 0.6 eV; formation energies were 0.5 eV off for Schottky and Frenkel pairs, nearly all in halides, and a like calculation of neutral oxygen vacancies was 0.8 eV off. All those tests but the oxygen vacancies' had VASP's energies for the supercells, and not our DFT code's. The cells weren't relaxed again in our DFT code, which would usually change the energies only slightly. A capture's relaxation and emission peak are more sensitive to that."}, "notes": ["Charges from +4 to 0 were calculated, in a supercell of 80 atoms whose images lie 11.4 Å apart. There, at one mean-value k-point, away from Γ, VASP relaxed 19 defect structures with PBEsol, and then, with r²SCAN, the best at each charge that the defect held. A relaxation stops, often at its first step in the second functional, once it is predicted to gain under 4 meV more in the first or 8 meV in the second, and that gain is counted. One that runs out of steps may have up to 50 meV left. The size correction (after Kumagai and Oba) uses a static permittivity of 14.5 to 17.0 by axis.", "The remaining notes are on the crystal's structure and ground state.", "The gap in r²SCAN is typically 20 to 30% too narrow, by our tests."], "caution": "Some of these results are doubtful; see the notes after them.", "structure": {"cell": {"a": 5.73, "b": 8.087, "c": 5.721}, "sites": [["Sr", "4c", 0.0268, 0.25, 0.4944], ["Sn", "4a", 0, 0, 0], ["O", "4c", 0.4865, 0.25, 0.5673], ["O", "8d", 0.2178, 0.5354, 0.7174]], "relaxed_in": "r²SCAN", "starting_structure": "a measured one from the Crystallography Open Database"}, "values": {"host_band_gap_eV": 3.53, "stable_charges": [4, 2, 1, 0], "further_charges_may_be_stable": true, "transition_levels": [{"charges": "+4/+2", "above_valence_band_eV": 2.24, "below_conduction_band_eV": 1.29}, {"charges": "+2/+1", "above_valence_band_eV": null, "below_conduction_band_eV": null}, {"charges": "+1/0", "above_valence_band_eV": 3.51, "below_conduction_band_eV": 0.02, "kind": "shallow donor"}], "formation_energy_with_fermi_level_at_valence_band_top_eV": {"+4": -3.8, "+3": -1.35, "+2": 0.69, "+1": null, "0": 7.65}, "formation_energy_with_fermi_level_in_mid_gap_eV": 3.27, "growth_for_these_energies": {"favours_the_defect": "most", "chemical_potentials_from_elements_at_0_K_eV": {"Sn": 0.0}, "in_equilibrium_with": ["elemental Sn"]}, "opposite_growth": {"chemical_potentials_from_elements_at_0_K_eV": {"Sn": -4.12}, "in_equilibrium_with": ["O₂ gas at 1000 K and 1 bar", "solid Sr₂SnO₄ from the Materials Project"], "adds_to_formation_energy_eV": 4.12}, "capture_of_a_carrier": {"charge_before": 2, "captures": "hole", "zero_phonon_line_eV": 2.04, "relaxation_energy_eV": 1.04, "mean_phonon_energy_meV": null, "huang_rhys_factor": null, "classical_barrier_to_nonradiative_capture_eV": null, "emission_peak_if_radiative_eV": 1.0, "emission_width_at_300_K_eV": 0.62}}, "ground_state": {"method": "r²SCAN", "program": "our DFT code", "energy_above_hull_meV_per_atom": 0, "magnetic_order": "none"}, "notes_on_the_results": {"notes": ["Aligned by the mean electrostatic potential, HSE06's valence-band top lies 0.82 eV below r²SCAN's, and its conduction-band bottom 0.07 eV above r²SCAN's, whose gap is 2.65 eV with the supercell's settings. These values leave out spin–orbit coupling, which hardly changes the ground state's gap. Unless it is said below, a deep level stays put while those edges move, so its depth changes by that edge's shift.", "The formation energies and levels are from single points in our DFT code with r²SCAN, at the same k-point, on the structures that VASP relaxed: the perfect cell's and the defect's at charges of +4, +3, +2 and 0. The elements' energies are our DFT code's too, as the chemical potentials are. The structures, the spins, the orbitals that decide which states count, the band masses and the relaxation that follows a capture are VASP's. So are r²SCAN's own gap and band edges above, and the energy by which the perfect crystal traps a carrier, which therefore compares only roughly with the energies here.", "The level (+4/+2) takes more than one electron at once (negative U), and there the charge +3 lies 0.20 eV higher. The level (+1/0) is shallow: no deeper state of its electron was found by a search that began in PBEsol, and a hydrogen-like model with a calculated band mass of 0.36 free-electron masses binds it by roughly 0.02 eV.", "At a charge of +2, it has 3 O at 2.11 to 2.17 Å, and one Sr atom has moved 1.3 Å away from it. At a charge of +4, it has 6 O at 2.01 to 2.16 Å, and one Sr atom has moved 1.1 Å away from it.", "At a charge of +2 the defect can capture a hole from the valence-band top, which frees 2.04 eV. The atoms then move, and give 1.04 eV to phonons, so the emission peaks at 1.00 eV. Of that relaxation, 0.31 eV is the correction for the cell's size, mostly for the ions' polarisation beyond it. The motion and its forces are only those within the cell. By the forces that set off that motion, the phonons' mean energy is 51 meV, and so the Huang–Rhys factor is 20. That makes the band 0.54 eV wide at half its height in the cold, and 0.62 eV at 300 K. The two states' parabolas cross 0.24 eV up, which is the classical barrier to capture without light. Any error in HSE06's gap passes into these energies. This capture is at the level (+3/+2), 2.04 eV above the valence-band top and 1.50 eV below the conduction-band bottom. That isn't among the levels above, since the state at a charge of +3 misses being stable by 0.20 eV where it comes nearest. In that state, with one unpaired electron and 42% of the atoms' spin on one Sn, it has 6 O at 2.05 to 2.50 Å, and one Sr atom has moved 1.3 Å away from it. The atoms' path between the two charges isn't known, so the phonons' energy, the Huang–Rhys factor and the barrier can't be trusted. The hole is taken from its band's edge, though by this method it first traps itself in this crystal, by 0.37 eV, which would lower the zero-phonon line by as much. In our tests in GaN, this method's emission peaks were 0.15 to 0.9 eV too low.", "At a charge of +4 at least one starting structure didn't settle, or rearranged the whole cell, and is left out. No run was made at a negative charge, since the search stops where PBEsol shows no level of the defect's own for more electrons, so such a state isn't ruled out. No search was made for a distortion that traps its electron on the host's atoms, and one so light is taken to stay free.", "O₂ is taken as no richer than at 1000 K and 1 bar, and all else is at 0 K. With the Fermi level near enough to the valence-band top its energy is below zero, so it would form until it had pushed the Fermi level back.", "The size correction reaches 3.0 eV, so the energy at a charge of +4 and +3 is less sure. Each charge's spin was chosen in PBEsol, at a k-point that splits degenerate levels, so a higher one may be the true one. Only its likeliest places were calculated, so a lower one may have been missed. Only the nearest neighbours are listed, so longer bonds may be left out. HSE06 often makes so wide a gap too narrow, by a few tenths of an eV or, in the widest, by over 2 eV, so levels may lie further from one edge or both than is given, and one just inside the true gap may be missed. The edges' error also passes into the formation energies of charged states, and of those with a shallow or localised carrier.", "At some charges this defect may be lower with a carrier that traps itself beside it, since such a trap wasn't sought at every charge. So the values that this is likeliest to change aren't given, and the others are for the structures that were found."]}, "run_times": {"this_property": ["Our DFT code, r²SCAN single point, 6 runs: from 22 s (81 atoms, 1 k-point, charged cell) to 41 s (81 atoms, 1 k-point, spin-polarised, charged cell) on 4 vCPUs (Intel Xeon), summing to 2.8 min.", "Our DFT code, HSE06 single point (20 atoms, 32 k-points): 49 s on 16 vCPUs (AMD EPYC).", "Our DFT code, r²SCAN single point with band energies (20 atoms, 64 k-points, bands at 4 k-points): 11 s on 16 vCPUs (AMD EPYC).", "Our DFT code, r²SCAN DFPT Γ-point phonons, permittivity and Born charges with their ground state (20 atoms, 72 k-points, further k-points of its own for the field's response): 73 s on 16 vCPUs (Intel Xeon).", "pydefect, finite-size charge corrections, 19 runs: 2 to 5 s each on 4 vCPUs, summing to 46 s.", "Its runs, timed or not, include those on the perfect crystal, and any on an element, but not those behind its hull of competing phases."]}}